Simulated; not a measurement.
{"formula": "LaCuO3", "space_group": "Pm-3m", "property": "effective masses", "method": {"name": "r²SCAN without spin–orbit coupling or phonons, as the bare bands' conductivity masses, averaged over each edge's carriers at 300 K", "program": "The DFT code and BoltzTraP2 26.3.1", "known_error": "We have no test on magnets, whose masses depend strongly on the functional."}, "notes": ["The distance to the next band is the least at one k-point, among the states within 0.1 eV of the edge.", "The moments are held in their order, which a real crystal may have lost at 300 K. Another order, even of nearly the same energy, can halve or double a heavy mass.", "The remaining notes are on the crystal's structure and ground state.", "A real form can lie above another if it is made at high pressure or temperature. DFT can also misrank two forms, as r²SCAN puts rutile above anatase, and hcp Co above bcc.", "r²SCAN can choose the wrong magnetic order, or give one to a crystal that really has none."], "caution": "Some of these results are doubtful; see the notes after them.", "structure": {"cell": {"a": 3.841}, "sites": [["La", "1a", 0, 0, 0], ["Cu", "1b", 0.5, 0.5, 0.5], ["O", "3c", 0, 0.5, 0.5]], "relaxed_in": "r²SCAN", "starting_structure": "a measured one from the Crystallography Open Database"}, "values": {"electron_mass_mₑ": 0.68, "electron_density_of_states_mass_mₑ": 2.1, "effective_density_of_conduction_states_at_300_K_per_cm3": 7.6e+19, "distance_to_the_next_conduction_band_of_its_spin_eV": 1.9, "hole_mass_mₑ": 0.45, "hole_density_of_states_mass_mₑ": 5.4, "effective_density_of_valence_states_at_300_K_per_cm3": 3.1e+20, "distance_to_the_next_valence_band_of_its_spin_eV": 0.0}, "ground_state": {"method": "r²SCAN", "program": "dft", "energy_above_hull_meV_per_atom": 18, "magnetic_order": "antiferromagnetic"}, "notes_on_the_results": {"notes": ["Two bands of one spin meet at the valence top.", "The gap of these bands, 0.14 eV, is well under HSE06's, 1.54, but HSE06 can overstate the gaps of such compounds, so either may be the nearer.", "The real crystal may be a metal, without these band edges.", "The magnetic cell is twice as large as the crystal's primitive cell. That folds the bands, so the next band can be the same one, brought from another wavevector.", "The remaining notes are on the crystal's structure and ground state.", "The crystal's relaxation began in space group P4/mmm with 5 atoms in the primitive cell, and ended within 0.03 Å of the higher symmetry of space group Pm-3m.", "The crystal lies 18 meV per atom above another structure of this formula, a measured one (COD 1551940) in space group R-3c.", "Without a U, the gap in r²SCAN of a compound with moments on an open d shell can be several times too narrow."]}, "run_times": {"this_property": ["r²SCAN single point with band energies, 2 runs (10 atoms, 7×7×7 k-mesh, spin-polarised): 20 s (bands at 1 k-point) and 30 s (bands at 59 k-points) on 4 vCPUs.", "r²SCAN single point with band energies, 5 runs (10 atoms, 7×7×7 k-mesh, spin-polarised): from 18 s (bands at 265 k-points) to 26 s (bands at 320 k-points) on 16 vCPUs, summing to 1.8 min.", "BoltzTraP2, band interpolation and Boltzmann transport (10 atoms, 6 bands, 833 irreducible k-points): 38 s on 4 vCPUs (AMD EPYC).", "Together these used 34 vCPU-minutes."]}}